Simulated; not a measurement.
{"formula": "SrMg2Sb2", "space_group": "P-3m1", "property": "electric field gradients and quadrupole couplings", "method": {"name": "r²SCAN+rVV10", "program": "dft", "known_error": "In our tests on 74 crystals, 83 quadrupole couplings of various elements lay typically 10% from the measured ones, and within 25% four times in five, though small ones can be far off."}, "notes": ["The gradients are for atoms at rest. Vzz is the tensor's principal value of largest size. A coupling is the size of eQVzz/h, for the isotope's tabulated quadrupole moment Q (Stone, IAEA, INDC(NDS)-0833, 2021).", "Spin–orbit coupling is left out, which can move the gradients at and beside Sb. In our tests it moved some heavy elements' by next to nothing, and Bi's in Bi₂Se₃ by over half.", "The remaining notes are on the crystal's structure and ground state.", "The gap in r²SCAN+rVV10 is typically 20 to 30% too narrow, by our tests.", "With spin–orbit coupling a gap in r²SCAN+rVV10 is usually too narrow, so it needn't be nearer the real one than the gap without."], "values": {"sites": {"Sr": {"Vzz_1e21_V_per_m2": -0.38, "asymmetry": 0.0, "isotope": "87Sr", "quadrupole_coupling_size_MHz": 2.77, "highest_NQR_line_MHz": 0.461}, "Mg": {"Vzz_1e21_V_per_m2": 0.049, "asymmetry": 0.0, "isotope": "25Mg", "quadrupole_coupling_size_MHz": 0.236, "highest_NQR_line_MHz": 0.071}, "Sb": {"Vzz_1e21_V_per_m2": 0.181, "asymmetry": 0.0, "Vzz_axis": "along c (towards a neighbouring Mg)", "isotope": "121Sb", "quadrupole_coupling_size_MHz": 2.38, "highest_NQR_line_MHz": 0.713}}}, "structure": {"cell": {"a": 4.709, "c": 7.818}, "sites": [["Sr", "1a", 0, 0, 0], ["Mg", "2d", "1/3", "2/3", 0.3723], ["Sb", "2d", "1/3", "2/3", 0.7429]], "relaxed_in": "r²SCAN+rVV10", "starting_structure": "a measured one from the Crystallography Open Database"}, "ground_state": {"method": "r²SCAN+rVV10", "program": "dft", "energy_above_hull_meV_per_atom": 0, "magnetic_order": "none"}, "notes_on_the_results": {"notes": ["By Löwdin's projections, Sb's p orbital along the axis of Vzz holds 1.56 electrons, and the two across it 1.55 each on average. These counts move charge from anions to cations, so they compare only between sites with like neighbours, and to about 0.03 electron. So small an imbalance says little about the gradient."]}, "run_times": {"this_property": ["r²SCAN+rVV10 single point with electric field gradients (5 atoms, 288 k-points): 8 s on 4 vCPUs (Intel Xeon).", "r²SCAN+rVV10 single point (5 atoms, 288 k-points): 13 s on 4 vCPUs (AMD EPYC).", "Together these used 84 vCPU-seconds."]}}